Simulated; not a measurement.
{"formula": "Mg4RhPt3", "space_group": "P4/mmm", "property": "orbital make-up of the electronic states", "method": {"name": "r²SCAN, with Löwdin's projections of the states", "program": "our DFT code", "known_error": "In our tests on 61 crystals, our DFT code and VASP agreed within 0.05 eV on a centre and 1 point on a share nine times in ten, but another choice of orbitals often changes a share by 10 to 60% of itself, and typically moves a centre by 0.1 eV, or by 0.3 for an early metal's d and 0.7 for a metal's p."}, "notes": ["Our DFT code projects the states on free atoms' orbitals, made orthogonal by Löwdin's method, and our own script averages over energy, so counts and shares are approximate.", "A shell's centre is the mean energy of the middle 80% of its filled states, over all its element's atoms, and its marks are the means around their 10% and 90% points. Its count includes its share of the bonds, so a formally empty shell has one too.", "Energies are from the Fermi level, and states are counted down to −12 eV. A shell may have gaps between its marks, so its centre is a mean and needn't be a level. Weight in a distant band can pull a mark far out, and the centre too.", "Densities of states are of both spins, and are converged to about 5%, except beside narrow peaks and in dips. Those at the Fermi level are averaged over about 0.1 eV, so beside a steep edge they take in its tail.", "These states are calculated without spin–orbit coupling, which would split Pt 5d."], "caution": "Some of these results are doubtful; see the notes after them.", "structure": {"cell": {"a": 3.142, "c": 12.316}, "sites": [["Mg", "2g", 0, 0, 0.12], ["Mg", "2g", 0, 0, 0.3733], ["Rh", "1c", 0.5, 0.5, 0], ["Pt", "1d", 0.5, 0.5, 0.5], ["Pt", "2h", 0.5, 0.5, 0.2479]], "relaxed_in": "r²SCAN", "starting_structure": "a calculated one from the Alexandria database"}, "values": {"filled_shells": {"Rh 4d": {"electrons_per_atom": 8.9, "centre_eV": -1.84, "lower_mark_eV": -3.5, "upper_mark_eV": -0.8}, "Pt 5d": {"electrons_per_atom": 9.4, "centre_eV": -3.34, "lower_mark_eV": -4.9, "upper_mark_eV": -1.9}}, "states_at_the_fermi_level_per_eV_per_atom": 0.28, "mean_states_per_eV_per_atom_in_ranges_from_the_fermi_level": {"−1.5 to 0 eV": 0.58, "−0.3 to 0 eV": 0.27, "0 to 0.3 eV": 0.26, "0 to 1.5 eV": 0.29}, "shares_at_the_fermi_level_percent": {"Pt 5d": 33, "Rh 4d": 14, "the rest": 53}, "states_at_the_fermi_level_per_eV_per_atom_of_its_element": {"Rh 4d": 0.32, "Pt 5d": 0.25}}, "ground_state": {"method": "r²SCAN", "program": "our DFT code", "energy_above_hull_meV_per_atom": 24, "magnetic_order": "none"}, "notes_on_the_results": {"notes": ["Within 1.5 eV of the Fermi level the density of states, per eV and atom and averaged over about 0.1 eV, is highest (0.93) at −1.20 eV. Within 1.5 eV of the Fermi level it is lowest (0.23) at +0.50 eV.", "The rest of the states lies in shells that aren't named, such as most elements' outer s, or in no orbital, as between the atoms. At the Fermi level it is so large that the named shells are a poor description. Most metals' empty p shells aren't projected on, so their neighbours' counts and shares take in part of that weight.", "The remaining notes are on the crystal's structure and ground state.", "Another structure of this formula, one built by analogy with a form of Mg₄Pt₃Cu, in space group I4/mmm, lies 20 meV per atom below the crystal."]}, "run_times": {"this_property": ["Our DFT code, r²SCAN single point with density of states (8 atoms, 363 k-points, 2,646-point k-mesh for the density of states): 10 s on 16 vCPUs (AMD EPYC)."]}}